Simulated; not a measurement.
{"formula": "CsPbI3", "space_group": "Pnma", "property": "an insulator's quasiparticle gap, as photoemission measures it", "method": {"name": "a repeat of G₀W₀, starting from the crystal as relaxed in r²SCAN+rVV10", "program": "VASP 6.6.1", "settings": {"start": "r²SCAN"}, "as_run": ["VASP couldn't repeat G₀W₀ from r²SCAN. Its runs for the basis gave no result. GW on this cell needed more memory than we give it."], "the_first_calculation_in_general": "One step of many-body perturbation theory corrects a starting functional's band edges for screened exchange and correlation. Excitons, phonons and spin–orbit coupling, which usually lower absorption edges, are left out. Started from r²SCAN it averaged 0.1 eV above 24 simple solids' measured gaps, and started from HSE06 0.3, scattering by 0.2. From r²SCAN, shallow filled d levels left gaps too narrow, by 1.4 eV in CuCl and 0.5 in ZnO, probably partly because our basis is incomplete. Our DFT code calculates the quasiparticle levels. Our own scripts extrapolate them in plane waves and k-points, interpolate the corrections onto the crystal's denser bands, and for heavy atoms may estimate spin–orbit coupling from its effect in r²SCAN.", "caveats": ["Two forms have this group. This is the black perovskite, and the yellow form is calculated apart."]}, "structure": {"cell": {"a": 9.057, "b": 12.462, "c": 8.275}, "sites": [["Cs", "4c", 0.09, 0.25, 0.4608], ["Pb", "4a", 0, 0, 0], ["I", "4c", 0.4975, 0.25, 0.5826], ["I", "8d", 0.1898, 0.5392, 0.6788]], "relaxed_in": "r²SCAN+rVV10", "starting_structure": "a measured one from the Crystallography Open Database"}, "values": {}, "notes_on_the_results": {"notes": ["VASP couldn't repeat G₀W₀ from r²SCAN. Its runs for the basis gave no result. GW on this cell needed more memory than we give it.", "On its main run's k-points VASP gives 2.72 eV and our DFT code 2.74. VASP's figure is set aside, since the two codes' PAW files differ in so small a basis."]}, "run_times": {"this_calculation": ["VASP, G₀W₀@r²SCAN quasiparticle energies with their ground state, 2 runs (20 atoms, 1 k-point): 28 min (2,520 bands, 105 eV screening cutoff) and 45 min (2,340 bands, 100 eV screening cutoff) on 60 vCPUs.", "VASP, G₀W₀@r²SCAN quasiparticle energies with their ground state, out of memory (20 atoms, 1 k-point, 165 eV screening cutoff): 3.8 min on 60 vCPUs (AMD EPYC).", "Together these used 77 vCPU-hours."]}}